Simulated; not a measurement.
{"series": "Interstitial Fe at the Lomer edge dislocation in diamond-cubic elements", "what_changes": "the host", "about": "These values are gathered from the members' own records, and the series may have further members that aren't given here. A pair of members is compared in the methods that have both. The methods disagree on it if two put it in opposite orders, each by more than any stated margin, and it's otherwise too close to tell if one is within that margin. Signs are counted likewise. A percentage is null where the mean size is within the margin. Agreement between methods doesn't show that they're right.", "quantities": [{"quantity": "the binding energy at the best place found, with the Fermi level at mid-gap unless a note says otherwise, in eV (positive for attraction)", "methods_and_checks": ["Plane-wave PAW DFT, on periodic arrays of dislocations 1 to 4 nm apart. r²SCAN relaxed the structures, and the other methods are single points. This kind of calculation missed its small check against measurements. In Si, r²SCAN binds neutral O 44% and neutral B 90% more strongly than measured, and neutral Au 53% more weakly, though measurements average over sites. A weaker check of sites, mostly against images of nitride alloys, passed with 9 of 10: in eight cases in GaN, AlN and diamond (four from one experiment) r²SCAN puts the solute on the observed side of the core, as its size alone would, and in GaN it picks the dislocation that gathers more Al, but not the one that gathers more Mg. Binding energies in other hosts, and the charge levels, are unchecked."], "members": [{"member": "Si", "note": "Its charge is +1 at the core and +1 in the perfect crystal. Its record lists doubts.", "r²SCAN": 0.3, "HSE06": 0.2, "dielectric-dependent r²SCAN hybrid": 0.24}, {"member": "Ge", "note": "Its charge is +1 at the core and +1 in the perfect crystal. Its Fermi level is 12% of the way up the gap. In r²SCAN the clean cell would itself take up charge at that Fermi level, so the neutral line isn't the true reference there. Its record lists other doubts."}]}]}